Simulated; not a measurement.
{"formula": "PdPt14As", "space_group": "Amm2", "property": "electric field gradients and quadrupole couplings", "method": {"name": "r²SCAN", "program": "dft", "known_error": "In our tests on 74 crystals, 83 quadrupole couplings of various elements lay typically 10% from the measured ones, and within 25% four times in five, though small ones can be far off."}, "notes": ["The gradients are for atoms at rest. Vzz is the tensor's principal value of largest size. A coupling is the size of eQVzz/h, for the isotope's tabulated quadrupole moment Q (Stone, IAEA, INDC(NDS)-0833, 2021). A site's number counts its element's sites in the structure's order.", "Spin–orbit coupling is left out, which can move the gradients at and beside Pt. In our tests it moved some heavy elements' by next to nothing, and Bi's in Bi₂Se₃ by over half."], "structure": {"cell": {"a": 9.557, "b": 5.436, "c": 9.552}, "sites": [["Pd", "2a", 0, 0, 0], ["Pt", "2b", 0.5, 0, 0.0103], ["Pt", "2b", 0.5, 0, 0.5104], ["Pt", "4c", 0.2504, 0, 0.2559], ["Pt", "4c", 0.2508, 0, 0.7618], ["Pt", "4d", 0, 0.2483, 0.2521], ["Pt", "4e", 0.5, 0.2499, 0.2604], ["Pt", "8f", 0.247, 0.2465, 0.5085], ["As", "2a", 0, 0, 0.5239]], "relaxed_in": "r²SCAN", "starting_structure": "a calculated one from the Alexandria database"}, "values": {"sites": {"Pd": {"Vzz_1e21_V_per_m2": null}, "Pt1": {"Vzz_1e21_V_per_m2": null}, "Pt2": {"Vzz_1e21_V_per_m2": null}, "Pt3": {"Vzz_1e21_V_per_m2": null}, "Pt4": {"Vzz_1e21_V_per_m2": null}, "Pt5": {"Vzz_1e21_V_per_m2": null}, "Pt6": {"Vzz_1e21_V_per_m2": null}, "Pt7": {"Vzz_1e21_V_per_m2": null}, "As": {"Vzz_1e21_V_per_m2": 3.03, "asymmetry": 0.48, "Vzz_axis": "along c", "isotope": "75As", "quadrupole_coupling_size_MHz": 22.8, "highest_NQR_line_MHz": 11.8}}}, "ground_state": {"method": "r²SCAN", "program": "dft", "energy_above_hull_meV_per_atom": 49, "magnetic_order": "none"}, "notes_on_the_results": {"notes": ["In 10²¹ V/m², Vzz comes out as +6.99 (asymmetry 0.55) at Pd, −4.61 (asymmetry 0.19) at Pt1, +3.35 (asymmetry 0.02) at Pt2, +1.17 (asymmetry 0.43) at Pt3, +2.6 (asymmetry 0.24) at Pt4, +15.1 (asymmetry 0.52) at Pt5, −1.13 (asymmetry 0.53) at Pt6 and −5.46 (asymmetry 0.55) at Pt7. That isn't given as a value, since it's what is left of large parts that cancel, on which our codes have disagreed.", "By Löwdin's projections, As's p orbital along the axis of Vzz holds 1.06 electrons, and the two across it 1.11 each on average. These counts move charge from anions to cations, so they compare only between sites with like neighbours, and to about 0.03 electron. In our tests an imbalance of under 0.2 electron followed the gradient poorly."]}, "run_times": {"this_property": ["r²SCAN single point with electric field gradients, 2 runs (16 atoms): 39 s (384 k-points) and 99 s (768 k-points) on 16 vCPUs (Intel Xeon).", "r²SCAN single point (16 atoms, 864 k-points): 1.8 min on 16 vCPUs (Intel Xeon).", "Together these used 66 vCPU-minutes."]}}